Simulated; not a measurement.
{"formula": "SrFeN3", "space_group": "Cmcm", "property": "electronic permittivity and Born charges", "method": {"name": "HSE06 perturbation theory, with the ions held, on the structure from r²SCAN, in its magnetic order", "program": "dft", "known_error": "In our tests of HSE06 on 15 magnetic insulators, beside four in which it gave no value or didn't finish, the electronic permittivity was typically 6% from the measured one, and no crystal's mean error was much over 10%, except in two compounds of Eu, whose values were 20 and 51% too high."}, "notes": ["The indices and the reflectance, at normal incidence, hold well below the gap and above the vibrations, and the polarisability is by Clausius and Mossotti's relation. A single permittivity is a mean over directions, and the single index and the reflectance follow from the mean electronic permittivity. The principal indices are listed lowest first, and the birefringence is their spread.", "Tensors have x along a and y in the plane of a and b, and a Born tensor is that of the atom at its site's listed position, with a row for each direction of the field. An element's sites are numbered in the structure's order.", "The remaining notes are on the crystal's structure and ground state.", "r²SCAN can choose the wrong magnetic order, or give one to a crystal that really has none."], "caution": "Some of these results are doubtful; see the notes after them.", "structure": {"cell": {"a": 4.071, "b": 11.979, "c": 5.662}, "sites": [["Sr", "4c", 0, 0.3828, 0.25], ["Fe", "4c", 0, 0.0933, 0.25], ["N", "4a", 0, 0, 0], ["N", "8g", 0.1509, 0.6917, 0.25]], "relaxed_in": "r²SCAN", "starting_structure": "a calculated one from the Alexandria database"}, "values": {"electronic_permittivity": 8.24, "refractive_index": 2.87, "principal_refractive_indices": [2.41, 2.724, 3.391], "birefringence": 0.981, "reflectance_below_the_gap": 0.234, "electronic_polarisability_Å3_per_formula_unit": 11.7, "electronic_permittivity_tensor": [[11.5, 0, 0], [0, 5.81, 0], [0, 0, 7.42]], "born_charges_e": [{"site": "Sr", "mean": 2.58, "tensor": [[2.55, 0, 0], [0, 2.61, 0], [0, 0, 2.57]]}, {"site": "Fe", "mean": 2.42, "tensor": [[1.79, 0, 0], [0, 1.8, 0], [0, 0, 3.67]]}, {"site": "N1", "mean": -2.78, "tensor": [[-1.8, 0, 0], [0, -1.97, -0.84], [0, -1.79, -4.57]]}, {"site": "N2", "mean": -1.11, "tensor": [[-1.27, 2.0, 0], [-1.98, -1.22, 0], [0, 0, -0.84]]}]}, "ground_state": {"method": "r²SCAN", "program": "dft", "energy_above_hull_meV_per_atom": 0, "magnetic_order": "antiferromagnetic"}, "notes_on_the_results": {"notes": ["Where the gap without exact exchange is narrow or closed, as it is here, HSE06's electronic permittivity can be far off.", "The structure's stability wasn't tested in HSE06. In r²SCAN+U a vibration at Γ is imaginary, at 124i cm⁻¹.", "The remaining notes are on the crystal's structure and ground state.", "Calculated moments can open a gap as narrow as this crystal's in one that is really a metal, as r²SCAN's do in TaSe₂, though a real gap may also be wider."]}, "run_times": {"this_property": ["HSE06 single point (10 atoms, 72 k-points, spin-polarised): 39 s on 16 vCPUs (AMD EPYC).", "HSE06 DFPT permittivity and Born charges with their ground state (10 atoms, 72 k-points, further k-points of its own for the field's response, spin-polarised): 4.8 min on 32 vCPUs (AMD EPYC).", "Together these used 2.7 vCPU-hours."]}}